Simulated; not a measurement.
{"formula": "LaY4Sb5", "space_group": "Immm", "property": "electric field gradients and quadrupole couplings", "method": {"name": "r²SCAN+rVV10", "program": "dft", "known_error": "In our tests on 74 crystals, 83 quadrupole couplings of various elements lay typically 10% from the measured ones, and within 25% four times in five, though small ones can be far off."}, "notes": ["The gradients are for atoms at rest. Vzz is the tensor's principal value of largest size. A coupling is the size of eQVzz/h, for the isotope's tabulated quadrupole moment Q (Stone, IAEA, INDC(NDS)-0833, 2021). A site's number counts its element's sites in the structure's order.", "Spin–orbit coupling is left out, which can move the gradients at and beside Sb. In our tests it moved some heavy elements' by next to nothing, and Bi's in Bi₂Se₃ by over half."], "caution": "Some of these results are doubtful; see the notes after them.", "structure": {"cell": {"a": 4.42, "b": 6.263, "c": 22.107}, "sites": [["La", "2a", 0, 0, 0], ["Y", "4i", 0, 0, 0.2026], ["Y", "4i", 0, 0, 0.3993], ["Sb", "2d", 0.5, 0, 0.5], ["Sb", "4j", 0.5, 0, 0.1051], ["Sb", "4j", 0.5, 0, 0.3007]], "relaxed_in": "r²SCAN+rVV10", "starting_structure": "a calculated one from the Alexandria database"}, "values": {"sites": {"La": {"Vzz_1e21_V_per_m2": -3.3, "asymmetry": 0.17, "isotope": "139La", "quadrupole_coupling_size_MHz": 16.4, "highest_NQR_line_MHz": 3.51}, "Y1": {"Vzz_1e21_V_per_m2": 1.37, "asymmetry": 0.1}, "Y2": {"Vzz_1e21_V_per_m2": 0.02}, "Sb1": {"Vzz_1e21_V_per_m2": -6.3, "asymmetry": 0.04, "Vzz_axis": "along b (towards a neighbouring La)", "isotope": "121Sb", "quadrupole_coupling_size_MHz": 82.8, "highest_NQR_line_MHz": 24.8}, "Sb2": {"Vzz_1e21_V_per_m2": 2.86, "asymmetry": 0.09, "Vzz_axis": "along b (towards a neighbouring Y)", "isotope": "121Sb", "quadrupole_coupling_size_MHz": 37.5, "highest_NQR_line_MHz": 11.2}, "Sb3": {"Vzz_1e21_V_per_m2": 1.34, "asymmetry": 0.11, "Vzz_axis": "along b (towards a neighbouring Y)", "isotope": "121Sb", "quadrupole_coupling_size_MHz": 17.5, "highest_NQR_line_MHz": 5.25}}}, "ground_state": {"method": "r²SCAN+rVV10", "program": "dft", "energy_above_hull_meV_per_atom": 13, "magnetic_order": "none"}, "notes_on_the_results": {"notes": ["At Sb3, a coarser mesh of k-points changes the gradient by 10%.", "By Löwdin's projections, Sb1's p orbital along the axis of Vzz holds 1.30 electrons, and the two across it 1.33 each on average; Sb2's p orbital along the axis of Vzz holds 1.33 electrons, and the two across it 1.32 each on average; Sb3's p orbital along the axis of Vzz holds 1.34 electrons, and the two across it 1.34 each on average. These counts move charge from anions to cations, so they compare only between sites with like neighbours, and to about 0.03 electron. In our tests an imbalance of under 0.2 electron followed the gradient poorly.", "At La, Y1 and Y2, a coarser mesh of k-points may change the gradient by up to a quarter, or by 0.04 × 10²¹ V/m² where it is small.", "At Y2 the asymmetry comes out as 0.64. Only Vzz is given as a value, and it shows only that the gradient is near zero, since in a metal so small a one may be mostly the k-mesh's noise."]}, "run_times": {"this_property": ["r²SCAN+rVV10 single point with electric field gradients, 2 runs (10 atoms): 17 s (560 k-points) and 29 s (1,280 k-points) on 16 vCPUs (AMD EPYC).", "r²SCAN+rVV10 single point (10 atoms, 336 k-points): 20 s on 16 vCPUs (AMD EPYC).", "Together these used 18 vCPU-minutes."]}}